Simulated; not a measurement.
{"formula": "ZrTa3Nb4", "space_group": "P4/mmm", "property": "Bader charges", "method": {"name": "r²SCAN, with Bader's analysis of the density", "program": "our DFT code", "known_error": "In our tests on over 100 crystals, our DFT code's and VASP's mean charges of an element differed by 0.01 e in the median, and by about 0.3 e at most, in perchlorates, where our DFT code's match a calculation with all the electrons."}, "notes": ["Sites are numbered by element in the order of the structure's list, and are given only where an element's atoms differ by 0.05 e or more.", "A Bader charge is not an oxidation state: in a salt it's usually smaller, and in an alloy it also counts how the atoms share the space.", "Our own script averages the atoms' charges, and gives any maximum of the density on a bond between two like atoms of a non-metal or metalloid to those atoms.", "Electrons between the atoms, as in an electride, count as an atom's unless the density has a maximum there.", "The values leave out spin–orbit coupling."], "values": {"mean_charges_e": {"Zr": 0.89, "Ta": -0.23, "Nb": -0.05}, "charges_of_unlike_sites_e": {"Ta1": -0.2, "Ta2": -0.42, "Ta3": -0.08}, "mean_basin_volumes_Å3": {"Zr": 15.6, "Ta": 19.8, "Nb": 18.4}}, "structure": {"cell": {"a": 4.703, "c": 6.709}, "sites": [["Zr", "1a", 0, 0, 0], ["Ta", "1b", 0, 0, 0.5], ["Ta", "1c", 0.5, 0.5, 0], ["Ta", "1d", 0.5, 0.5, 0.5], ["Nb", "4i", 0, 0.5, 0.2587]], "relaxed_in": "r²SCAN", "starting_structure": "a calculated one from the Alexandria database"}, "ground_state": {"method": "r²SCAN", "program": "our DFT code", "energy_above_hull_meV_per_atom": 58, "magnetic_order": "none"}, "run_times": {"this_property": ["Our DFT code, r²SCAN single point with Bader charges (8 atoms, 576 k-points): 37 s on 4 vCPUs (AMD EPYC)."]}}